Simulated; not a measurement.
{"formula": "Sm3TlC", "space_group": "Pm-3m", "property": "electron–phonon coupling and superconductivity", "method": {"name": "An attempt at harmonic phonons and their coupling to the electrons by linear response in r²SCAN, without spin–orbit coupling", "program": "our DFT code", "known_error": "In our tests, several metals that have been made had an imaginary phonon in PBEsol, and of the 48 that didn't, three had one in r²SCAN."}, "notes": ["The remaining notes are on the crystal's structure and ground state.", "Sm is calculated as trivalent, with its 4f electrons held in the core, so their moment and levels are left out. Its PAW file is pslibrary's, regenerated with an added f projector that was set by agreement with VASP.", "The ground state's values with spin–orbit coupling are our DFT code's without it, plus the changes that VASP finds in r²SCAN, since our DFT code can't add it with our PAW files that hold 4f electrons in the core."], "caution": "The crystal's structure or ground state is in some doubt; see the notes after the results.", "values": {"electron_phonon_coupling_lambda": null, "superconducting_temperature_without_4f_moments_K": null}, "structure": {"cell": {"a": 5.039}, "sites": [["Sm", "3c", 0, 0.5, 0.5], ["Tl", "1a", 0, 0, 0], ["C", "1b", 0.5, 0.5, 0.5]], "relaxed_in": "r²SCAN", "starting_structure": "a calculated one from the Materials Project"}, "ground_state": {"method": "r²SCAN", "program": "our DFT code", "energy_above_hull_meV_per_atom": 0, "magnetic_order_without_4f_moments": "none"}, "notes_on_the_results": {"notes": ["No value is given. In r²SCAN it has an imaginary harmonic phonon, of 2.4i meV at q = (0.5, 0.5, 0.5) in the reciprocal axes of the cell that is given. The crystal may distort, or be held by its atoms' own motion, or the functional may be wrong. A mode this small can also come from too few k-points. Over the three modes of that frequency, Sm has 100% of the atoms' mean square displacement. Of the mean square motion between Sm and its nearest neighbours (C), nearly all is across the bonds. There were 2 runs, in which the phonons' mesh, the k-points and the Fermi surface's mesh stood for supercells of the following widths. At 15, 30 and 81 Å, some phonons came out imaginary between the calculated wavevectors. At 17, 35 and 105 Å, a calculated phonon was imaginary, at 2.4i meV. Spin–orbit coupling is left out, which may matter with Tl.", "The remaining notes are on the crystal's structure and ground state.", "The ground state's bands, in r²SCAN, touch or overlap only slightly, and that functional can close a real gap."]}, "run_times": {"this_property": ["Our DFT code, r²SCAN single point, 2 runs (5 atoms): 4 s (5×5×5 k-mesh) and 7 s (686 k-points) on 4 vCPUs (Intel Xeon).", "Our DFT code, r²SCAN relaxation (5 atoms, 500 k-points, 2 steps): 8 s on 4 vCPUs (Intel Xeon).", "Our DFT code, r²SCAN DFPT electron–phonon coupling with its ground state, Boltzmann resistivity and Eliashberg equations, completed despite an imaginary phonon (5 atoms, 6×6×6 k-mesh, 3×3×3 q-mesh, 16×16×16 fine k- and q-mesh): 10 min on 32 vCPUs (Intel Xeon).", "Our DFT code, r²SCAN DFPT electron–phonon coupling with its ground state, Boltzmann resistivity and Eliashberg equations, completed despite an imaginary phonon (5 atoms, 256 k-points, 32-point q-mesh, 6,912-point fine k- and q-mesh): 8.5 min on 16 vCPUs (AMD EPYC).", "Together these used 7.6 vCPU-hours."]}}